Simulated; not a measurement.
{"formula": "SrCaAuAl", "space_group": "Amm2", "property": "electric field gradients and quadrupole couplings", "method": {"name": "r²SCAN", "program": "dft", "known_error": "These runs use's own PAW data, which differ from the ground state's."}, "notes": ["The gradients are for atoms at rest. Vzz is the tensor's principal value of largest size. A coupling is the size of eQVzz/h, for the isotope's tabulated quadrupole moment Q (Stone, IAEA, INDC(NDS)-0833, 2021).", "Spin–orbit coupling is left out, which can move the gradients at and beside Au. In our tests it moved some heavy elements' by next to nothing, and Bi's in Bi₂Se₃ by over half."], "caution": "Some of these results are doubtful; see the notes after them.", "values": {"sites": {"Sr": {"Vzz_1e21_V_per_m2": -2.56, "asymmetry": 0.65, "isotope": "87Sr", "quadrupole_coupling_size_MHz": 18.9, "highest_NQR_line_MHz": 3.03}, "Ca": {"Vzz_1e21_V_per_m2": 1.16, "asymmetry": 0.61, "isotope": "43Ca", "quadrupole_coupling_size_MHz": 1.14, "highest_NQR_line_MHz": 0.236}, "Au": {"Vzz_1e21_V_per_m2": 24.1, "asymmetry": 0.79, "Vzz_axis": "along b", "isotope": "197Au", "quadrupole_coupling_size_MHz": 319, "highest_NQR_line_MHz": 175}, "Al": {"Vzz_1e21_V_per_m2": 1.59, "asymmetry": 0.6, "isotope": "27Al", "quadrupole_coupling_size_MHz": 5.63, "highest_NQR_line_MHz": 1.59}}}, "structure": {"cell": {"a": 4.471, "b": 4.537, "c": 11.553}, "sites": [["Sr", "2a", 0, 0, 0], ["Ca", "2b", 0.5, 0, 0.2888], ["Au", "2b", 0.5, 0, 0.596], ["Al", "2a", 0, 0, 0.7079]], "relaxed_in": "r²SCAN", "starting_structure": "a calculated one from the Alexandria database"}, "ground_state": {"method": "r²SCAN", "program": "dft", "energy_above_hull_meV_per_atom": 77, "magnetic_order": "none"}, "notes_on_the_results": {"notes": ["By Löwdin's projections in the DFT code, Au's d orbitals hold 9.64 electrons, and dxy + dx²−y² − (dxz + dyz)/2 − dz² is −0.04, with z along the axis of Vzz. These counts move charge from anions to cations, so they compare only between sites with like neighbours, and to about 0.03 electron. A positive imbalance makes Vzz more positive, but uneven p orbitals, which aren't counted, often outweigh it.", "The gradient at Au is less sure than the known error says. Those of linear gold(I) were 11 to 38% too small, and those of square-planar gold(III) up to 1.9 mm/s off, most of all where the measured one is near zero.", "At Sr, Ca and Al, a coarser mesh of k-points may change the gradient by up to a quarter, or by 0.04 × 10²¹ V/m² where it is small."]}, "run_times": {"this_property": ["r²SCAN single point with electric field gradients (4 atoms, 8,960 k-points): 4.8 min on 4 vCPUs (Intel Xeon).", "r²SCAN single point with electric field gradients on a coarser k-mesh as a check (4 atoms, 3,600 k-points): 2.7 min on 4 vCPUs (Intel Xeon).", "r²SCAN single point (4 atoms, 1,944 k-points): 48 s on 4 vCPUs (AMD EPYC).", "Together these used 33 vCPU-minutes."]}}